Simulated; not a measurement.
{"formula": "In2TeSe4", "space_group": "I4/m", "property": "band gap under pressure", "method": {"name": "r²SCAN+rVV10, from cells of slightly less and more volume with the shape and atoms relaxed, at 0 K", "program": "dft", "known_error": "In our tests of r²SCAN on nine mostly stiff crystals without moments, the gap's dE/d ln V was on average 1.0 eV from the measured one and its dE/dP 7 meV per GPa, though a soft crystal's error per GPa can be many times that."}, "notes": ["The slopes leave out spin–orbit coupling, which can change them.", "The remaining notes are on the crystal's structure and ground state.", "The gap in r²SCAN+rVV10 is typically 20 to 30% too narrow, by our tests."], "caution": "Some of these results are doubtful; see the notes after them.", "values": {"gap_slope_with_pressure_meV_per_GPa": -2.2, "gap_slope_with_log_volume_eV": 0.05, "least_direct_gap_slope_with_log_volume_eV": null, "hydrostatic_bulk_modulus_GPa": 24.3}, "structure": {"cell": {"a": 7.566, "c": 6.967}, "sites": [["In", "4d", 0, 0.5, 0.25], ["Te", "2a", 0, 0, 0], ["Se", "8h", 0.1891, 0.3236, 0]], "relaxed_in": "r²SCAN+rVV10", "starting_structure": "a calculated one from the Alexandria database"}, "ground_state": {"method": "r²SCAN+rVV10", "program": "dft", "energy_above_hull_meV_per_atom": 0, "band_gap_eV": 1.62, "band_gap_with_spin_orbit_eV": 1.63, "magnetic_order": "none"}, "notes_on_the_results": {"notes": ["With 2% less and more volume (steps of 0.02 in ln V), and the shape and atoms relaxed, the pressure changes by +0.52 and −0.45 GPa, which is a bulk modulus of 24.3 GPa. Each 1% of volume changes a by 0.41% and c by 0.18%.", "The r²SCAN+rVV10 gap changes by −1 meV when squeezed and by +1 meV when stretched, so dE/d ln V is 0.05 eV and dE/dP is −2.2 meV per GPa.", "The least direct gap changes by −1 meV when squeezed and by −9 meV when stretched. Those make no single slope. The squeezed side alone gives a dE/d ln V of 0.06 eV and the stretched side −0.45, and neither counts as a result.", "A slope of under 1 eV in the volume is within the method's error, so even its sign is unsure."]}, "run_times": {"this_property": ["r²SCAN+rVV10 relaxation in a fixed cell, 5 runs (7 atoms, 192 k-points, 3 steps): 13 to 22 s each on 16 vCPUs, summing to 80 s.", "r²SCAN+rVV10 single point with band energies, 3 runs (7 atoms, 45 k-points): from 6 s (bands at 32 k-points) to 8 s (bands at 31 k-points) on 4 vCPUs (AMD EPYC), summing to 22 s.", "Together these used 23 vCPU-minutes."]}}